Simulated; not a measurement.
{"property": "how strain changes a hop's barrier", "host": "zinc-blende BAs", "formula": "BAs", "defect": "an interstitial Na", "symbol": "Na_i", "method": "Plane-wave PAW DFT, in a supercell of 256 sites with one k-point away from Γ, Gaussian smearing of 0.01 eV and no symmetry, at 0 K and without vibrations, dispersion or spin–orbit coupling. The starts are the lowest form and the highest saddle of the lowest path for long-range travel that a search with elastic bands had found in r²SCAN, without strain and with an older build. r²SCAN relaxed the atoms to 0.005 eV/Å without strain, and to 0.01 at each strain of the series. The saddle, to twice those forces, came from a minimum-mode search that tested its curvature and order once but not its ends, and was mostly followed by relaxations across that mode and our own Newton steps along it. HSE06 and PBEsol each moved the atoms again, without strain. Each method has its own lattice and elastic constants, and its cutoff's middle is 450 eV in r²SCAN, 390 eV in HSE06 and 390 eV in PBEsol. Each relaxed cell was searched for lower electronic states. A strained one starts from the unstrained structure and magnetic order, so another form may come lower under strain. Dipoles come from the stress less the perfect supercell's, averaged over the defect's own symmetry. Charged formation energies have Kumagai and Oba's correction, with r²SCAN's static permittivity and its slope in the strain. Their dipoles take the band edge's own slope, in place of the program's estimated offset. A barrier is a plain difference of energies.", "known_error": "This kind missed its check against measurements. The main methods missed five measured migration volumes, all small, by 93% of their mean size on average. Only one was in a host with a gap, germanium, where r²SCAN has the right sign but over twice the size. No saddle's anisotropy was checked. A migration volume can depend on the supercell's size, mostly in oxides and Ge. In r²SCAN a larger supercell changed 13 of 77 migration volumes by over 10% and 0.5 Å³, with a median of 19% among those. Ten of them were among the 32 in oxides, and two among the five in Ge.", "definitions": "Strain and stress are positive in tension. The conventional cell's a lies along x and its b in the plane of x and y, and tensors are listed as xx, yy, zz, yz, xz and xy. The elastic dipole is minus the formation energy's slope in the strain, with the atoms' chemical potentials fixed. The relaxation volume is that energy's slope in the pressure, where 1 Å³ is 6.24 meV/GPa. It's the crystal's change of volume at a fixed number of sites. An atom's listed neighbours are only its nearest, and may leave out bonds that are over about a tenth longer. A charged defect's values depend on where its electrons go, and have the Fermi level tied to the valence band's top unless they name the conduction band. Where a strain splits either edge, dipoles and slopes take its mean. The barrier is the saddle's energy over the lowest form's, which needn't lie beside it, and leaves out the defect's formation. The migration dipole is the saddle's less the mean over the lowest form's orientations, and a positive migration volume means that pressure raises the barrier. Under biaxial strain the crystal is a film on the named plane with a free face, and under uniaxial stress a bar along the named direction with free sides, both by linear elasticity. Slopes are for the printed orientation under each equivalent plane or direction. The series takes at each sign the one that lowers the energy most, as if the defect could turn, and does so for the form and the saddle separately, so it gives the easiest copy of this hop, which needn't be enough for long-range travel. The barrier's slopes hold only while a strain splits the lowest form's orientations by less than kT.", "notes": ["This charge needn't be the stable one at a given Fermi level."], "host_crystal": {"space_group": "F-43m", "a_b_c_Å": {"r²SCAN": [4.785, 4.785, 4.785], "HSE06": [4.771, 4.771, 4.771], "PBEsol": [4.768, 4.768, 4.768]}, "volume_per_atom_Å3": {"r²SCAN": 13.69, "HSE06": 13.58, "PBEsol": 13.55}, "bulk_modulus_GPa": {"r²SCAN": 140, "HSE06": 146, "PBEsol": 140}, "elastic_constants_in_r²SCAN_GPa": {"C11": 289, "C12": 66, "C44": 157}, "band_gap_eV": {"r²SCAN": 1.38, "HSE06": 1.82, "PBEsol": 1.08}, "gap_under_pressure_meV_per_GPa": {"r²SCAN": -7.0, "HSE06": -6.7, "PBEsol": -7.1}}, "lowest_form": {"charge": 1, "net_spin_μB": 0, "structure_in_r²SCAN": {"point_group_within_0.04_Å": "-43m", "in_words": "One Na lies between the sites, with 4 B at 2.19 Å and 6 As at 2.50 Å.", "nearest_atoms_Å": ["Na 0.00 0.00 0.00", "B 1.26 1.26 1.27", "B 1.27 -1.27 -1.26", "B -1.27 1.26 -1.26", "B -1.26 -1.27 1.27", "As 0.00 0.00 2.50", "As 0.00 0.00 -2.50", "As 0.00 -2.50 0.00", "As 2.50 0.00 0.00", "As -2.50 0.00 0.00", "As 0.00 2.50 0.00"]}, "Bader_charges_and_volumes_in_r²SCAN": "Na +0.76 e and 5.5 Å³; the perfect host's As -0.21 e and 18.7 Å³; the perfect host's B +0.21 e and 8.7 Å³", "elastic_dipole_eV": {"r²SCAN": [15.2, 15.2, 15.2, 0.0, 0.0, 0.0], "HSE06": [15.2, 15.2, 15.2, 0.0, 0.0, 0.0], "PBEsol": [14.8, 14.8, 14.8, 0.0, 0.0, 0.0]}, "relaxation_volume_Å3": {"r²SCAN": 17.3, "HSE06": 16.7, "PBEsol": 16.9}, "relaxation_volume_with_the_Fermi_level_at_the_conduction_band_Å3": {"r²SCAN": 16.2, "HSE06": 15.6, "PBEsol": 15.8}}, "saddle": {"charge": 1, "net_spin_μB": 0, "structure_in_r²SCAN": {"point_group_within_0.04_Å": "3m", "in_words": "One Na lies between the sites, with 3 B at 2.19 Å, 3 As at 2.25 Å and 1 As at 2.94 Å.", "nearest_atoms_Å": ["Na 0.00 0.00 0.00", "B 0.59 2.02 0.59", "B 0.59 -0.59 -2.02", "B -2.02 -0.59 0.59", "As -0.77 0.77 1.96", "As -0.77 -1.96 -0.77", "As 1.96 0.77 -0.77", "As 1.70 -1.70 1.70"]}, "Bader_charges_and_volumes_in_r²SCAN": "Na +0.76 e and 5.8 Å³", "elastic_dipole_eV": {"r²SCAN": [18.2, 18.2, 18.2, 6.1, -6.1, 6.1], "HSE06": [18.1, 18.1, 18.1, 6.1, -6.1, 6.1], "PBEsol": [17.6, 17.6, 17.6, 5.8, -5.8, 5.8]}, "relaxation_volume_Å3": {"r²SCAN": 20.7, "HSE06": 19.9, "PBEsol": 20.1}, "relaxation_volume_with_the_Fermi_level_at_the_conduction_band_Å3": {"r²SCAN": 19.6, "HSE06": 18.9, "PBEsol": 19.0}}, "hop": {"largest_moves_between_its_ends": "Na by (1.2, -1.2, 1.2) Å", "barrier_eV": {"r²SCAN": 1.98, "HSE06": 2.02, "PBEsol": 1.88}, "migration_dipole_eV": {"r²SCAN": [3.0, 3.0, 3.0, 6.1, -6.1, 6.1], "HSE06": [2.9, 2.9, 2.9, 6.1, -6.1, 6.1], "PBEsol": [2.8, 2.8, 2.8, 5.8, -5.8, 5.8]}, "migration_volume_Å3": {"r²SCAN": 3.4, "HSE06": 3.2, "PBEsol": 3.2}, "slopes_of_the_barrier": {"meV_per_%_of_biaxial_strain": {"(0 0 1), (0 1 0), (1 0 0)": {"r²SCAN": -47, "HSE06": -45, "PBEsol": -42}}, "meV_per_%_of_strain_under_uniaxial_stress": {"[1 1 0], [1 0 -1], [0 1 1]": {"r²SCAN": -85, "HSE06": -84, "PBEsol": -80}, "[1 -1 0], [0 1 -1], [1 0 1]": {"r²SCAN": 40, "HSE06": 40, "PBEsol": 39}}}, "classical_rates_with_an_assumed_prefactor_of_1e13_per_s": {"at_400_°C": {"log10_of_hops_per_s": {"r²SCAN": -1.8, "HSE06": -2.1, "PBEsol": -1.1}, "factor_at_1_GPa_of_pressure": {"r²SCAN": 0.69, "HSE06": 0.71, "PBEsol": 0.71}, "range_of_the_methods_in_decades": 1.0}}}, "agreement_of_the_methods": "Each of the defect's volumes and slopes has 3 methods. Of the 8 that aren't close to zero, they agree on every sign, and their range is a median 4% of the largest size.", "series_in_r²SCAN": {"hydrostatic_pressure": {"volume_change_%": [-1.5, 0.0, 1.5], "pressure_GPa": [2.18, 0.0, -2.04], "lowest_form": {"mean_distance_from_Na_to_its_4_nearest_B_Å": [2.18, 2.192, 2.204]}, "saddle": {"mean_distance_from_Na_to_its_3_nearest_B_Å": [2.173, 2.186, 2.199]}, "barrier_eV": [2.022, 1.977, 1.932]}, "biaxial_strain_on_(0 0 1)_unless_another_is_named": {"strain_%": [-2.0, -1.0, 0.0, 1.0, 2.0], "stress_GPa": [-7.02, -3.38, 0.0, 3.12, 6.01], "volume_change_per_unit_strain": 1.54, "lowest_form": {"mean_distance_from_Na_to_its_4_nearest_B_Å": [2.168, 2.18, 2.192, 2.204, 2.216]}, "saddle": {"mean_distance_from_Na_to_its_3_nearest_B_Å": [2.159, 2.173, 2.186, 2.2, 2.213]}, "barrier_eV": [2.061, 2.021, 1.977, 1.928, 1.875]}, "uniaxial_stress_along_[1 1 0]_unless_another_is_named": {"strain_%": [-1.0, 0.0, 1.0], "stress_GPa": [-3.29, 0.0, 3.1], "volume_change_per_unit_strain": 0.76, "lowest_form": {"mean_distance_from_Na_to_its_4_nearest_B_Å": [2.186, 2.192, 2.198]}, "saddle": {"direction": ["[1 -1 0]", null, "[1 1 0]"], "mean_distance_from_Na_to_its_3_nearest_B_Å": [2.182, 2.186, 2.196]}, "barrier_eV": [1.935, 1.977, 1.893]}}, "run_times": ["r²SCAN relaxation and search for lower states of the perfect supercell, in the DFT code (256 atoms): 276 s on 16 vCPUs (AMD EPYC).", "r²SCAN relaxation and search for lower states, in the DFT code (257 atoms): 700 s on 16 vCPUs (Intel Xeon).", "r²SCAN relaxations and searches for lower states under strain of the perfect supercell, in the DFT code, 4 runs (256 atoms): 374 to 637 s each on 16 vCPUs (AMD EPYC, Intel Xeon).", "r²SCAN relaxations and searches for lower states under strain, in the DFT code (257 atoms): 1,607 s on 16 vCPUs (AMD EPYC).", "r²SCAN saddle search and search for lower states, in the DFT code (257 atoms): 2,321 s on 16 vCPUs (Intel Xeon).", "r²SCAN saddle searches and searches for lower states under strain, in the DFT code (257 atoms): 1,360 s on 16 vCPUs (AMD EPYC).", "HSE06 relaxation and search for lower states of the perfect supercell, in the DFT code (256 atoms): 41 s on one H200.", "HSE06 relaxation and search for lower states, in the DFT code (257 atoms): 43 s on one H100.", "HSE06 saddle search and search for lower states, in the DFT code (257 atoms): 47 s on one H100.", "PBEsol relaxation and search for lower states of the perfect supercell, in the DFT code (256 atoms): 328 s on 16 vCPUs (AMD EPYC 9755).", "PBEsol relaxation and search for lower states, in the DFT code (257 atoms): 252 s on 16 vCPUs (Intel Xeon).", "PBEsol saddle search and search for lower states, in the DFT code (257 atoms): 159 s on 16 vCPUs (Intel Xeon)."]}